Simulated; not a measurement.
{"formula": "CuHg(SeO3)2", "space_group": "P2_1/c", "property": "relaxed structure and ground state", "method": {"name": "r²SCAN", "program": "dft", "spin_orbit_shift_from": {"band gap": "r²SCAN+SOC", "formation energy": "r²SCAN+SOC"}, "in_general": "The crystal is relaxed with density functional theory in a plane-wave PAW code, using r²SCAN, a meta-GGA functional, with spin. DFT starts from a learned potential's guess (PET-MAD or PET-OMat) where that lies near the starting structure, and from the starting structure too where the guess goes far. A few collinear magnetic orders are tried wherever a moment survives, and the relaxation keeps the starting symmetry unless such an order lowers it. All this is at 0 K, for perfectly ordered crystals, without zero-point energy, spin–orbit coupling, a Hubbard U or long-range dispersion forces.", "caveats": ["r²SCAN binds monovalent Cu in oxides too weakly against divalent Cu and the metal, by about 0.1 eV for each Cu atom in our test against measurement. So it makes Cu₂O unstable against CuO and Cu, though the real one is stable."]}, "notes": ["r²SCAN binds monovalent Cu in oxides too weakly against divalent Cu and the metal, by about 0.1 eV for each Cu atom in our test against measurement. So it makes Cu₂O unstable against CuO and Cu, though the real one is stable."], "values": {"volume_Å3_per_atom": 14.83, "density_g_per_cm3": 5.8, "formation_energy_eV_per_atom": -0.748, "cohesive_energy_eV_per_atom": 3.39, "band_gap_eV": 1.72, "least_direct_gap_eV": 1.72, "formation_energy_with_spin_orbit_eV_per_atom": -0.742, "band_gap_with_spin_orbit_eV": 1.71, "magnetic_order": "antiferromagnetic", "net_spin_moment_μB_per_formula_unit": 0.0, "largest_atomic_spin_moment_μB": 0.68}, "structure": {"cell": {"a": 7.568, "b": 10.494, "c": 7.494, "beta": 94.72}, "sites": [["Cu", "4e", 0.1837, 0.0845, 0.4796], ["Hg", "4e", 0.2402, 0.0576, 0.0111], ["Se", "4e", 0.0673, 0.7188, 0.7452], ["Se", "4e", 0.4487, 0.6051, 0.1876], ["O", "4e", 0.0376, 0.6215, 0.922], ["O", "4e", 0.0458, 0.6132, 0.5692], ["O", "4e", 0.1356, 0.2087, 0.285], ["O", "4e", 0.2895, 0.0111, 0.7033], ["O", "4e", 0.367, 0.014, 0.3427], ["O", "4e", 0.4916, 0.6358, 0.4102]], "relaxed_in": "r²SCAN", "starting_structure": "a measured one from the Crystallography Open Database", "before_relaxation": {"space_group": "P2_1/c", "cell": {"a": 7.583, "b": 10.367, "c": 7.413, "beta": 95.01}, "sites": [["Cu", "4e", 0.1831, 0.082, 0.4806], ["Hg", "4e", 0.2398, 0.055, 0.0091], ["Se", "4e", 0.0682, 0.7185, 0.7444], ["Se", "4e", 0.4515, 0.6086, 0.1905], ["O", "4e", 0.0391, 0.6163, 0.9184], ["O", "4e", 0.0493, 0.6152, 0.5646], ["O", "4e", 0.1355, 0.2121, 0.2869], ["O", "4e", 0.293, 0.0078, 0.7077], ["O", "4e", 0.3685, 0.0153, 0.3411], ["O", "4e", 0.4971, 0.6423, 0.4134]]}}, "measured": ["Measured at an unlisted temperature: a = 7.583 Å, b = 10.367 Å, c = 7.413 Å and β = 95.01° (Cao et al., Dalton Transactions, 2015; COD 7035128). The relaxed volume is 2.2% larger. In the measured cell, the relaxed fractional coordinates put every atom within 0.09 Å of its measured place."], "notes_on_the_results": {"notes": ["Relaxed CuHg(SeO₃)₂: space group P2_1/c, 40 atoms in the primitive cell, 14.83 Å³ per atom, 5.80 g/cm³", "Neighbours: Cu has 5 O (4 at 1.92 to 1.97 and 1 at 2.45 Å). Hg has 6 O at 2.22 to 2.76 Å [1 more O at 2.92 Å]. Se1 and Se2 have 3 O at 1.70 to 1.72 Å [SeO₃ trigonal pyramid]. O1 has 1 Se at 1.70 Å and 2 Cu at 1.92 and 2.45 Å. O2 has 1 Se at 1.72 Å and 2 Hg at 2.27 and 2.38 Å. O3 and O5 have 1 Se at 1.71 to 1.72 Å, 1 Cu at 1.94 to 1.97 Å (Se–O–Cu 119 to 120°) and 1 Hg at 2.63 to 2.76 Å. O4 has 1 Se at 1.72 Å, 1 Cu at 1.96 Å (Se–O–Cu 117°) and 1 Hg at 2.42 Å. O6 has 1 Se at 1.70 Å and 1 Hg at 2.22 Å (Se–O–Hg 107°). The shortest Cu–Cu distance is 3.33 Å, Cu–Hg 3.58 Å and Hg–Hg 3.82 Å.", "Formation energy: −0.748 eV per atom, from fcc Cu (space group Fm-3m), solid Hg (space group R-3m), trigonal Se (space group P3_121) and O₂ molecules.", "Magnetism: antiferromagnetic, with no net moment. Spins are parallel out to 3.33 Å, and opposed in all of the Cu–Cu pairs at 5.09 Å and in none at 5.11 Å. The spins form (100) layers 2.8 to 4.8 Å apart, two up and two down. The moments within atomic spheres, whose radii are about 0.4 of each atom's shortest bond and so grow with it, are Cu ±0.68, O1 ±0.07, O3 ±0.07, O4 ±0.05, O5 ±0.07 μB.", "This is the lowest state found from 14 collinear starts. On the structure relaxed from parallel spins, rougher runs with fewer k-points give the states these energies in meV per Cu, by the share of Cu–Cu pairs that are opposed: this order (none at 3.33 Å, all at 5.09 Å and none at 5.11 Å), −1.8; all at 3.33 Å, all at 5.09 Å and none at 5.11 Å, −0.7; none at 3.33 Å, all at 5.09 Å and half at 5.11 Å, −0.1; parallel, 0. With the full k-points, and relaxed only where that promised a gain, this state lies 1.9 meV per Cu below parallel spins. Relaxing this order promised next to no gain, so its structure is the one to which the parallel start relaxed. The list leaves out further states, from +0.3 up.", "Band gap (r²SCAN): 1.72 eV, direct. That is in the zone of the magnetic cell, which is twice as large as the crystal's primitive cell and folds its bands.", "Band gap in r²SCAN, with spin–orbit coupling: 1.71 eV, against 1.72 eV without it.", "Spin moments in μB with the coupling (and without it, on the same k-mesh), given without their signs, and started from the ground state's own along c: Cu 0.67 (0.68). Orbital moments aren't counted.", "In r²SCAN the coupling raises the formation energy by 0.006 eV per atom, to −0.742."]}, "run_times": {"this_calculation": ["The learned potential PET-MAD, first guess at the structure, which DFT may not use (40 atoms): 31 s on 4 vCPUs (AMD EPYC).", "r²SCAN single point, 19 runs (spin-polarised): from 8 s (40 atoms, 12 k-points, light settings) to 1.9 min (80 atoms, 6 k-points, light settings) on 16 vCPUs, summing to 13 min.", "r²SCAN single point (40 atoms, 12 k-points, light settings): 27 s on 4 vCPUs (Intel Xeon).", "r²SCAN relaxation (40 atoms, 16 k-points, spin-polarised, 9 steps): 29 s on 16 vCPUs (AMD EPYC).", "r²SCAN single point with band energies, 2 runs (80 atoms, 36 k-points, spin-polarised): 1.8 min (bands at 20 k-points) and 2.5 min (bands at 34 k-points) on 16 vCPUs (AMD EPYC).", "r²SCAN+SOC single point with band energies (80 atoms, 6 k-points, bands at 11 k-points): 45 min on 16 vCPUs (AMD EPYC).", "Together these used 17 vCPU-hours."]}}